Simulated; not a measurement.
{"property": "XPS core-level shifts at a defect", "host": "bulk hexagonal BN", "formula": "BN", "space_group": "P6_3/mmc", "defect": "Mg on a site of B next to a vacancy of B", "symbol": "Mg_B–v_B(-2)", "charge": -2, "series": ["Core-level shifts of Mg in bulk hexagonal BN", "Core-level shifts of the host's atoms around a guest on a site of B next to a vacancy of B in bulk hexagonal BN"], "method": "Every value is calculated by DFT, and not measured, in the plane-wave PAW program VASP 6.6.1. The cell has 168 sites, on the measured lattice (Wyckoff, Crystal Structures, volume 1, 1963), with one mean-value k-point, a cutoff of 410 eV and the PAW files B_GW, Mg_GW and N. The start is the lowest state of this charge in an earlier search of many sites, shapes and spins, in r²SCAN and HSE06. Its relaxation is in the meta-GGA r²SCAN, as a closed shell. That state's bonds, charges and core levels are used to choose at most three atoms, within 5.5 Å of the defect. On that structure, r²SCAN, the screened hybrid HSE06 and the GGA PBEsol give each one's binding energy as the difference of two total energies (ΔSCF), without and with a whole core hole. Its electron leaves the cell, the valence electrons relax, and the atoms and the other core electrons are held. The hole has no spin, and there is no spin–orbit coupling. Such an energy holds a constant of the PAW file, so only its shift is given, from a reference in the same supercell. Our own code aligns each cell with the perfect one by its far atoms' core levels, and takes out the potential of a charged defect's images, as Kumagai and Oba's point charges (Phys. Rev. B 89, 195205) in the crystal's calculated static permittivity. Bader charges are from critic2, with the smooth valence density summed in the whole density's basins, so they can differ from all-electron ones. The warm-ups start from neutral atoms' density, which in a charged cell draws a harmless warning from VASP's mixer (BRMIX).", "definitions": "A positive shift is to a higher binding energy. It's that between two peaks of one sample, with one Fermi level, in the limit of few defects. A defect that moves the Fermi level also moves all the peaks together, which isn't counted. A charged defect's own potential is counted, with no screening by free carriers or by a nearby defect of the other sign. The initial-state part is from the Kohn–Sham core level in the ground state, and the screening part is the rest, which is negative where the electrons screen the hole better than at the reference. The final state is the one that an SCF with a closed shell reached, and there are no satellites, widths or intensities. Few atoms lie beside a dilute defect, so a shift doesn't show that its peak could be seen. A small v is a vacancy.", "lab_check": "This method missed its lab check, whose mark was a mean miss of 25%. On 36 shifts of a host's atom with one or two known bonds changed, r²SCAN's mean miss was 0.63 eV, or 56% of the measured shifts' mean size (59% in HSE06 and 52% in PBEsol). Of the 34 that were measured at 0.3 eV or more, it gave 33 the right sign and 1 almost no shift, but it gave the smaller shift of Si–H in silicon the wrong sign. All are lines of O, C, Si, Ge or As, so no metal's line was checked, and none was measured at a lone defect in a bulk crystal. They are of the same bond at a surface, at an interface or in a film, where its strain, screening and charge differ. Our shift was too large in 13 of the 14 where our defect was charged (mostly O–H), and too small in 15 of the 22 where it was neutral. On 6 shifts between two forms of a guest, mostly in heavily doped or implanted samples, r²SCAN's mean miss was 2.55 eV (89%), with every sign right. Most of that miss is from two shifts in SiO₂ between forms of opposite charge, which it made about 2.5 times too large.", "known_error": "In our tests in r²SCAN, a cell about twice as large moved 35 shifts at 16 charged defects by a mean 0.02 eV (1.5% of their mean size) and at most 0.08, and 12 shifts at 6 neutral ones by a mean 0.04 eV (6%) and at most 0.15, at a deep defect in silicon. A cutoff of 600 eV with harder PAW files for the light elements moved 20 shifts by a mean 0.01 eV (0.7%). Like atoms' core levels in the perfect cells differ by up to 0.04 eV, and mostly by under 0.01, so a shift of under 0.1 eV means little. Searching 61 defects again, with three times the random moves, found a lower state at 7 of their 183 stable charges (4%).", "notes": ["In our test on one pair of gas molecules, the frozen core of this PAW file for Mg made the Mg 2p shift 13% larger than all-electron ΔSCF's in PySCF.", "In our test on one pair of gas molecules, the frozen core of this PAW file for B made the B 1s shift 7% larger than all-electron ΔSCF's in PySCF."], "lines": [{"line": "Mg 2p", "atom": "Mg2", "which": "the defect's own Mg", "neighbours_in_r²SCAN": "4 N at 1.89 to 2.47 Å", "Bader_charge_in_r²SCAN_e": 1.63, "against": "the line of Mg_B(-1) in the same crystal", "shift_eV": {"r²SCAN": 0.06, "HSE06": 0.06, "PBEsol": 0.02}, "agreement_between_methods": "The three methods agree that it's within 0.1 eV of zero. They span 0.04 eV.", "parts_in_r²SCAN_eV": {"initial_state": 0.0, "screening": 0.06}, "alignment_and_images_included_in_r²SCAN_eV": -0.7, "reference_sites_in_r²SCAN": [{"neighbours": "4 N at 1.88 to 2.23 Å", "Bader_charge_e": 1.6}]}, {"line": "N 1s", "atom": "N3", "which": "the N whose bonds the defect changes most, or one of several such, which is on or near a site of its own, 1.0 Å from the nearest part of the defect", "neighbours_in_r²SCAN": "1 B at 1.46 Å, 1 N at 1.52 Å and 1 Mg at 1.95 Å", "Bader_charge_in_r²SCAN_e": -1.33, "against": "the line of N in the perfect crystal", "shift_eV": {"r²SCAN": -2.04, "HSE06": -2.03, "PBEsol": -1.95}, "agreement_between_methods": "The three methods agree on the sign. They span 0.09 eV, or 4% of their mean size.", "parts_in_r²SCAN_eV": {"initial_state": -1.53, "screening": -0.51}, "alignment_and_images_included_in_r²SCAN_eV": -1.35, "reference_sites_in_r²SCAN": [{"neighbours": "3 B at 1.45 Å", "Bader_charge_e": -2.22}]}, {"line": "B 1s", "atom": "B7", "which": "the B whose bonds the defect changes most, or one of several such, which is on or near a site of its own, 1.6 Å from the nearest part of the defect", "neighbours_in_r²SCAN": "4 N at 1.54 to 1.63 Å", "Bader_charge_in_r²SCAN_e": 2.24, "against": "the line of B in the perfect crystal", "shift_eV": {"r²SCAN": -1.61, "HSE06": -1.65, "PBEsol": -1.48}, "agreement_between_methods": "The three methods agree on the sign. They span 0.17 eV, or 11% of their mean size.", "parts_in_r²SCAN_eV": {"initial_state": -1.55, "screening": -0.06}, "alignment_and_images_included_in_r²SCAN_eV": -1.3, "reference_sites_in_r²SCAN": [{"neighbours": "3 N at 1.45 Å", "Bader_charge_e": 2.22}]}], "structure_in_r²SCAN": {"shape": "One N lies between the sites, with 3 B at 1.43 to 1.63 Å. One Mg lies 0.87 Å from a 3-fold site of B, with 4 N at 1.89 to 2.47 Å. A 3-fold site of N is empty, 1.16 Å from the N and 2.66 Å from the Mg. A 3-fold site of B is empty, 2.12 Å from the N and 2.20 Å from the Mg. The two empty sites are 1.45 Å apart. Those two atoms are 2.73 Å apart. Of the host's other atoms, these have drawn together: N–N from 2.50 to 1.52 Å.", "largest_force_eV_per_Å": 0.03, "triplet_above_the_closed_shell_at_this_structure_and_k_point_eV": 4.23, "nearest_and_most_shifted_atoms": {"columns": "atom, x, y and z (Å from the defect's middle), Bader charge (e), and initial-state shift (eV; B 1s, Mg 2p and N 1s) from its own site in the perfect crystal, or for one of the defect's own atoms from its reference", "rows": ["N1 -0.646 -0.890 0.639 -2.19 -2.84", "Mg2 -0.030 1.745 0.288 +1.63 +0.00", "N3 1.409 0.816 -0.638 -1.33 -1.53", "N4 2.238 -0.452 -0.514 -1.52 -0.24", "B5 -0.441 -2.145 -0.021 +2.21 -1.55", "B6 -1.785 -0.120 0.146 +2.20 -2.57", "B7 -0.342 -0.804 2.238 +2.24 -1.55", "N8 -1.856 1.276 0.261 -2.19 -3.73", "N9 -0.288 3.612 -0.372 -2.20 -3.20", "B10 2.084 -1.946 -0.403 +2.17 -0.49", "N11 0.873 -2.772 -0.283 -2.21 -1.18", "B12 2.308 1.962 -0.618 +2.12 -1.83", "N13 -0.283 2.097 2.718 -2.26 -1.00", "N14 -1.625 -2.919 -0.421 -2.22 -1.60", "N15 -1.553 -0.064 2.843 -2.20 -2.15", "N16 -2.919 -0.807 -0.453 -2.23 -1.97", "N17 -0.291 -2.260 2.735 -2.21 -2.03", "B18 3.572 0.042 -0.509 +2.20 -2.07", "B19 -2.880 2.080 -0.218 +2.21 -2.19"]}, "references": {"Mg_B(-1)": "One Mg lies between the sites, with 4 N at 1.88 to 2.23 Å. A 3-fold site of B is empty, 1.11 Å from the Mg."}, "primitive_cell_Å": ["2.5040 0.0000 0.0000", "-1.2520 2.1685 0.0000", "0.0000 0.0000 6.6610"], "supercell_matrix": [[-2, 3, -1], [-2, 3, 1], [5, 3, -1]], "nearest_image_Å": 12.8}, "run_times": ["r²SCAN relaxation in VASP, with core levels and a triplet's single point, 2 runs (167 to 168 atoms): 901 to 1,703 s each on 16 vCPUs (AMD EPYC).", "r²SCAN relaxation of the perfect cell in VASP, with core levels (168 atoms): 107 s on 16 vCPUs (AMD EPYC).", "r²SCAN single point in VASP, and its Bader charges in critic2, 3 runs (167 to 168 atoms): 129 to 401 s each on 16 vCPUs (AMD EPYC).", "r²SCAN single points without a core hole and with each, in VASP, from a semilocal warm-up, 4 runs (167 to 168 atoms): 430 to 869 s each on 16 vCPUs (AMD EPYC, Intel Xeon).", "HSE06 single point without a core hole, in VASP, from a semilocal warm-up, 3 runs (167 to 168 atoms): 558 to 615 s each on 16 vCPUs (AMD EPYC, Intel Xeon).", "HSE06 single point with a core hole, in VASP, from a semilocal warm-up, 6 runs (167 to 168 atoms): 361 to 603 s each on 16 vCPUs (AMD EPYC).", "PBEsol single points without a core hole and with each, in VASP, from a semilocal warm-up, 4 runs (167 to 168 atoms): 134 to 260 s each on 16 vCPUs (AMD EPYC).", "PBEsol single point without a core hole, in VASP, from a semilocal warm-up (168 atoms): 57 s on 16 vCPUs (AMD EPYC)."]}